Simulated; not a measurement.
{"formula": "C14H14CuN8O12", "space_group": "P-1", "property": "band gap and magnetic moments under pressure", "method": {"name": "r²SCAN+rVV10, from cells of slightly less and more volume with the shape and atoms relaxed, at 0 K", "program": "dft", "known_error": "In our tests of r²SCAN on nine mostly stiff crystals without moments, the gap's dE/d ln V was on average 1.0 eV from the measured one and its dE/dP 7 meV per GPa, though a soft crystal's error per GPa can be many times that, and those tests say nothing of a magnet's slopes."}, "notes": ["Its molecules, chains or layers are only weakly bound to one another, so the modulus, and any slope per GPa, is rough.", "The remaining notes are on the crystal's structure and ground state.", "Without a U, the gap in r²SCAN+rVV10 of a compound with moments on an open d shell can be several times too narrow.", "r²SCAN+rVV10 can choose the wrong magnetic order, or give one to a crystal that really has none."], "caution": "The crystal's structure or ground state is in some doubt; see the notes after the results.", "structure": {"cell": {"a": 6.998, "b": 7.925, "c": 8.911, "alpha": 71.21, "beta": 80.53, "gamma": 86.91}, "sites": [["Cu", "1a", 0, 0, 0], ["C", "2i", 0.1667, 0.7489, 0.8427], ["C", "2i", 0.1646, 0.18, 0.5606], ["C", "2i", 0.1758, 0.0036, 0.655], ["C", "2i", 0.2332, 0.2159, 0.3975], ["C", "2i", 0.2539, 0.8736, 0.5841], ["C", "2i", 0.3119, 0.0876, 0.327], ["C", "2i", 0.324, 0.9126, 0.4216], ["O", "2i", 0.1424, 0.5099, 0.352], ["O", "2i", 0.1601, 0.3001, 0.8782], ["O", "2i", 0.1832, 0.8511, 0.1366], ["O", "2i", 0.276, 0.4307, 0.1481], ["O", "2i", 0.4232, 0.1483, 0.9219], ["O", "2i", 0.4329, 0.3978, 0.7257], ["N", "2i", 0.1232, 0.919, 0.8186], ["N", "2i", 0.2171, 0.3967, 0.2922], ["N", "2i", 0.2434, 0.7154, 0.7064], ["N", "2i", 0.3389, 0.2825, 0.8425], ["H", "2i", 0.1069, 0.2854, 0.6074], ["H", "2i", 0.1456, 0.6457, 0.9576], ["H", "2i", 0.1562, 0.7263, 0.2001], ["H", "2i", 0.298, 0.593, 0.7009], ["H", "2i", 0.3243, 0.8611, 0.1022], ["H", "2i", 0.3593, 0.1268, 0.1987], ["H", "2i", 0.383, 0.8094, 0.3719]], "relaxed_in": "r²SCAN+rVV10", "starting_structure": "a measured one from the Crystallography Open Database"}, "values": {"gap_slope_with_pressure_meV_per_GPa": 178, "gap_slope_with_log_volume_eV": -3.64, "least_direct_gap_slope_with_log_volume_eV": -3.61, "log_moment_slope_with_log_volume": null, "hydrostatic_bulk_modulus_GPa": 20.4}, "ground_state": {"method": "r²SCAN+rVV10", "program": "dft", "energy_above_hull_meV_per_atom": 437, "band_gap_eV": 1.88, "magnetic_order": "ferromagnetic", "kind_of_order_is_decided_in_this_method": false}, "notes_on_the_results": {"notes": ["With 2% less and more volume (steps of 0.02 in ln V), and the shape and atoms relaxed, in the same magnetic order, the pressure changes by +0.44 and −0.37 GPa, which is a bulk modulus of 20.4 GPa. Each 1% of volume changes a by 0.47%, b by 0.41% and c by 0.36%, and the angles too.", "The r²SCAN+rVV10 gap changes by +74 meV when squeezed and by −72 meV when stretched, so dE/d ln V is −3.64 eV and dE/dP is 178.2 meV per GPa.", "The least direct gap changes by +73 meV when squeezed and by −71 meV when stretched, so its dE/d ln V is −3.61 eV and its dE/dP is 176.4 meV per GPa.", "The moments are too weak for a slope, at 0.023 μB per atom. From the squeezed cell to the stretched one, the integral of the spin density's size is 0.023, 0.023 and 0.023 μB per atom.", "The remaining notes are on the crystal's structure and ground state.", "Its volume ends 7% smaller than in the measured structure from which it began. The calculation leaves out thermal and zero-point expansion.", "The magnetic order is undecided, since the lowest states are too close to rank with confidence."]}, "run_times": {"this_property": ["r²SCAN+rVV10 relaxation in a fixed cell, 11 runs (49 atoms, 96 k-points, spin-polarised): from 51 s (1 step) to 6.0 min (8 steps) on 16 vCPUs, summing to 37 min.", "r²SCAN+rVV10 single point with band energies, 3 runs (49 atoms, 96 k-points, bands at 55 k-points, spin-polarised): 66 s to 3.1 min each on 16 vCPUs (Intel Xeon), summing to 5.6 min.", "Together these used 11 vCPU-hours."]}}